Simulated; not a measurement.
{"formula": "La12Co5Pt", "space_group": "C2/m", "property": "electric field gradients and quadrupole couplings", "method": {"name": "r²SCAN+rVV10", "program": "dft", "known_error": "These runs use the DFT code's usual PAW data, as the ground state did."}, "notes": ["The gradients are for atoms at rest. Vzz is the tensor's principal value of largest size. A coupling is the size of eQVzz/h, for the isotope's tabulated quadrupole moment Q (Stone, IAEA, INDC(NDS)-0833, 2021). A site's number counts its element's sites in the structure's order.", "Spin–orbit coupling is left out, which can move the gradients at and beside Pt. In our tests it moved some heavy elements' by next to nothing, and Bi's in Bi₂Se₃ by over half.", "We haven't compared a gradient at Pt with measurement, so the known error doesn't cover it.", "The gradients are those of the magnetic state, whose order, uneven filling of the orbitals or slight distortion can give a site a gradient or an asymmetry that the structure's symmetry forbids. Where it makes a site's atoms differ, the largest is given. An NQR line leaves out the hyperfine field of that order, which would split it.", "The remaining notes are on the crystal's structure and ground state.", "r²SCAN puts the magnetic metals Cr, Fe and Co too low in energy beside many of their compounds, so one that has been made can seem unstable, most of all where that element is among its competing phases."], "caution": "The crystal's structure or ground state is in some doubt; see the notes after the results.", "values": {"sites": {"La1": {"Vzz_1e21_V_per_m2": 7.19, "asymmetry": 0.7, "isotope": "139La", "quadrupole_coupling_size_MHz": 35.8, "highest_NQR_line_MHz": 7.28}, "La2": {"Vzz_1e21_V_per_m2": 5.31, "asymmetry": 0.05, "isotope": "139La", "quadrupole_coupling_size_MHz": 26.4, "highest_NQR_line_MHz": 5.66}, "La3": {"Vzz_1e21_V_per_m2": 6.28, "asymmetry": 0.06, "isotope": "139La", "quadrupole_coupling_size_MHz": 31.3, "highest_NQR_line_MHz": 6.7}, "La4": {"Vzz_1e21_V_per_m2": 6.8, "asymmetry": 0.65, "isotope": "139La", "quadrupole_coupling_size_MHz": 33.9, "highest_NQR_line_MHz": 6.93}, "Co1": {"Vzz_1e21_V_per_m2": -1.39, "asymmetry": 0.75, "isotope": "59Co", "quadrupole_coupling_size_MHz": 14.2, "highest_NQR_line_MHz": 2.85}, "Co2": {"Vzz_1e21_V_per_m2": 1.4, "asymmetry": 0.52, "isotope": "59Co", "quadrupole_coupling_size_MHz": 14.2, "highest_NQR_line_MHz": 2.95}, "Co3": {"Vzz_1e21_V_per_m2": -0.74, "asymmetry": 0.78, "isotope": "59Co", "quadrupole_coupling_size_MHz": 7.51, "highest_NQR_line_MHz": 1.5}, "Pt": {"Vzz_1e21_V_per_m2": -11.1, "asymmetry": 0.06, "Vzz_axis": "at 59° to its shortest bond (to La)"}}}, "structure": {"cell": {"a": 7.102, "b": 12.348, "c": 12.739, "beta": 100.25}, "sites": [["La", "4i", 0.1837, 0, 0.6174], ["La", "4i", 0.373, 0, 0.1189], ["La", "8j", 0.1335, 0.1653, 0.8887], ["La", "8j", 0.2112, 0.3235, 0.6178], ["Co", "2a", 0, 0, 0], ["Co", "4g", 0, 0.3346, 0], ["Co", "4h", 0, 0.1664, 0.5], ["Pt", "2d", 0, 0.5, 0.5]], "relaxed_in": "r²SCAN+rVV10", "starting_structure": "a calculated one from the Alexandria database"}, "ground_state": {"method": "r²SCAN+rVV10", "program": "dft", "energy_above_hull_meV_per_atom": 125, "magnetic_order": "ferromagnetic"}, "notes_on_the_results": {"notes": ["By Löwdin's projections in the DFT code, Pt's d orbitals hold 8.94 electrons, and dxy + dx²−y² − (dxz + dyz)/2 − dz² is −0.03, with z along the axis of Vzz. These counts move charge from anions to cations, so they compare only between sites with like neighbours, and to about 0.03 electron. A positive imbalance makes Vzz more positive, but uneven p orbitals, which aren't counted, often outweigh it.", "The gradient at Pt is what is left of large parts that cancel.", "At La1, La2, La3, La4, Co1, Co2 and Co3, a coarser mesh of k-points may change the gradient by up to a quarter, or by 0.04 × 10²¹ V/m² where it is small.", "The remaining notes are on the crystal's structure and ground state.", "DFT often gives a metal weak moments that the real one lacks, so this one's may not be real."]}, "run_times": {"this_property": ["r²SCAN+rVV10 single point with electric field gradients (18 atoms, 405 k-points, spin-polarised): 15 min on 16 vCPUs (Intel Xeon).", "r²SCAN+rVV10 single point with electric field gradients on a coarser k-mesh as a check (18 atoms, 196 k-points, spin-polarised): 7.2 min on 16 vCPUs (Intel Xeon).", "r²SCAN+rVV10 single point, 2 runs (18 atoms, 196 k-points, spin-polarised): 3.3 to 5.2 min each on 16 vCPUs.", "Together these used 8.2 vCPU-hours."]}}